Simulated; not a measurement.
{"formula": "LaTa4N6", "space_group": "Cmcm", "property": "orbital make-up of the electronic states", "method": {"name": "r²SCAN, with Löwdin's projections of the states", "program": "our DFT code", "known_error": "In our tests on 61 crystals, our DFT code and VASP agreed within 0.05 eV on a centre and 1 point on a share nine times in ten, but another choice of orbitals often changes a share by 10 to 60% of itself, and typically moves a centre by 0.1 eV, or by 0.3 for an early metal's d and 0.7 for a metal's p."}, "notes": ["Our DFT code projects the states on free atoms' orbitals, made orthogonal by Löwdin's method, and our own script averages over energy, so counts and shares are approximate.", "A shell's centre is the mean energy of the middle 80% of its filled states, over all its element's atoms, and its marks are the means around their 10% and 90% points. Its count includes its share of the bonds, so a formally empty shell has one too.", "What a shell has below the lowest energy that is counted, as in the 2s bands of N, O and F, is left out, so its count can be short.", "Energies are from the Fermi level, and states are counted down to −12 eV. A shell may have gaps between its marks, so its centre is a mean and needn't be a level. Weight in a distant band can pull a mark far out, and the centre too.", "Densities of states are of both spins, and are converged to about 5%, except beside narrow peaks and in dips. Those at the Fermi level are averaged over about 0.1 eV, so beside a steep edge they take in its tail.", "The rest of the states lies in shells that aren't named, such as most elements' outer s, or in no orbital, as between the atoms. Most metals' empty p shells aren't projected on, so their neighbours' counts and shares take in part of that weight.", "The d shell of La is wide enough to take in part of the neighbours' states, so its weight in the filled states and at the Fermi level can be too high.", "The f shell of La is empty in the free atom, so its count is mixed in from other states, and its weight in the filled states and at the Fermi level depends much on the projection.", "These states are calculated without spin–orbit coupling, which would split Ta 5d."], "values": {"filled_shells": {"La 5d": {"electrons_per_atom": 1.4, "centre_eV": -4.71, "lower_mark_eV": -6.9, "upper_mark_eV": -2.4}, "La 4f": {"electrons_per_atom": 0.3, "centre_eV": -3.17, "lower_mark_eV": -5.6, "upper_mark_eV": -0.8}, "Ta 5d": {"electrons_per_atom": 3.1, "centre_eV": -4.63, "lower_mark_eV": -7.5, "upper_mark_eV": -0.8}, "N 2p": {"electrons_per_atom": 4.1, "centre_eV": -5.12, "lower_mark_eV": -7.4, "upper_mark_eV": -2.6}}, "states_at_the_fermi_level_per_eV_per_atom": 0.19, "mean_states_per_eV_per_atom_in_ranges_from_the_fermi_level": {"−1.5 to 0 eV": 0.23, "−0.3 to 0 eV": 0.18, "0 to 0.3 eV": 0.23, "0 to 1.5 eV": 0.32}, "shares_at_the_fermi_level_percent": {"Ta 5d": 77, "N 2p": 17, "La 5d": 2, "La 4f": 1, "the rest": 3}, "states_at_the_fermi_level_per_eV_per_atom_of_its_element": {"La 5d": 0.038, "La 4f": 0.027, "Ta 5d": 0.39, "N 2p": 0.058}}, "structure": {"cell": {"a": 3.164, "b": 10.318, "c": 15.816}, "sites": [["La", "4c", 0, 0.1528, 0.25], ["Ta", "8f", 0, 0.1035, 0.6283], ["Ta", "8f", 0, 0.3519, 0.5418], ["N", "4a", 0, 0, 0], ["N", "4c", 0, 0.8461, 0.25], ["N", "8f", 0, 0.265, 0.0925], ["N", "8f", 0, 0.4684, 0.6507]], "relaxed_in": "r²SCAN", "starting_structure": "a calculated one from the Alexandria database"}, "ground_state": {"method": "r²SCAN", "program": "our DFT code", "energy_above_hull_meV_per_atom": 78, "magnetic_order": "none"}, "notes_on_the_results": {"notes": ["Within 1.5 eV of the Fermi level the density of states, per eV and atom and averaged over about 0.1 eV, is highest (0.46) at +1.40 eV. Within 1.5 eV of the Fermi level it is lowest (0.16) at −0.40 eV."]}, "run_times": {"this_property": ["Our DFT code, r²SCAN single point with density of states (22 atoms, 432 k-points, 2,420-point k-mesh for the density of states): 85 s on 16 vCPUs (AMD EPYC)."]}}